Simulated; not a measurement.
{"formula": "CuTi2Se4", "space_group": "Fd-3m", "property": "orbital make-up of the electronic states", "method": {"name": "r²SCAN, with Löwdin's projections of the states", "program": "our DFT code", "known_error": "In our tests on 61 crystals, our DFT code and VASP agreed within 0.05 eV on a centre and 1 point on a share nine times in ten, but another choice of orbitals often changes a share by 10 to 60% of itself, and typically moves a centre by 0.1 eV, or by 0.3 for an early metal's d and 0.7 for a metal's p."}, "notes": ["Our DFT code projects the states on free atoms' orbitals, made orthogonal by Löwdin's method, and our own script averages over energy, so counts and shares are approximate.", "A shell's centre is the mean energy of the middle 80% of its filled states, over all its element's atoms, and its marks are the means around their 10% and 90% points. Its count includes its share of the bonds, so a formally empty shell has one too.", "Energies are from the Fermi level, and states are counted down to −12 eV, or −17 for Ti 3d and Se 4p. A shell may have gaps between its marks, so its centre is a mean and needn't be a level. Weight in a distant band can pull a mark far out, and the centre too.", "Densities of states are of both spins, and are converged to about 5%, except beside narrow peaks and in dips. Those at the Fermi level are averaged over about 0.1 eV, so beside a steep edge they take in its tail.", "The rest of the states lies in shells that aren't named, such as most elements' outer s, or in no orbital, as between the atoms. Most metals' empty p shells aren't projected on, so their neighbours' counts and shares take in part of that weight.", "These states are calculated without spin–orbit coupling, which would split Se 4p.", "The remaining notes are on the crystal's structure and ground state.", "Without a U, r²SCAN can turn an insulating sulfide or selenide with moments into a metal, as r²SCAN did GaV₄S₈ in our tests, though most such metals had no gap in HSE06 either."], "caution": "The crystal's structure or ground state is in some doubt; see the notes after the results.", "values": {"filled_shells": {"Cu 3d": {"electrons_per_atom": 9.7, "centre_eV": -2.56, "lower_mark_eV": -4.2, "upper_mark_eV": -1.5}, "Ti 3d": {"electrons_per_atom": 2.7, "centre_eV": -2.84, "lower_mark_eV": -7.0, "upper_mark_eV": -0.3}, "Se 4p": {"electrons_per_atom": 4.7, "centre_eV": -3.7, "lower_mark_eV": -5.5, "upper_mark_eV": -1.6}}, "states_at_the_fermi_level_per_eV_per_atom": 0.47, "mean_states_per_eV_per_atom_in_ranges_from_the_fermi_level": {"−1.5 to 0 eV": 0.36, "−0.3 to 0 eV": 0.4, "0 to 0.3 eV": 0.49, "0 to 1.5 eV": 0.94}, "shares_at_the_fermi_level_percent": {"Ti 3d": 82, "Se 4p": 12, "Cu 3d": 2, "the rest": 5}, "states_at_the_fermi_level_per_eV_per_atom_of_its_element": {"Cu 3d": 0.066, "Ti 3d": 1.33, "Se 4p": 0.094}}, "structure": {"origin_choice": 2, "cell": {"a": 10.52}, "sites": [["Cu", "8a", 0.125, 0.125, 0.125], ["Ti", "16d", 0.5, 0.5, 0.5], ["Se", "32e", 0.2545, 0.2545, 0.2545]], "relaxed_in": "r²SCAN", "starting_structure": "a calculated one from the Alexandria database"}, "ground_state": {"method": "r²SCAN", "program": "our DFT code", "energy_above_hull_meV_per_atom": 4, "magnetic_order": "ferromagnetic"}, "notes_on_the_results": {"notes": ["Within 1.5 eV of the Fermi level the density of states, per eV and atom and averaged over about 0.1 eV, is highest (1.46) at +0.85 eV. Within 1.5 eV of the Fermi level it is lowest (0.12) at −0.50 eV.", "The remaining notes are on the crystal's structure and ground state.", "DFT often gives a metal weak moments that the real one lacks, so this one's may not be real."]}, "run_times": {"this_property": ["Our DFT code, r²SCAN single point with density of states (14 atoms, 6×6×6 k-mesh, 11×11×11 k-mesh for the density of states, spin-polarised): 64 s on 16 vCPUs (Intel Xeon)."]}}